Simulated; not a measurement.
{"formula": "Zr8MoSn2", "space_group": "Immm", "property": "orbital make-up of the electronic states", "method": {"name": "r²SCAN, with Löwdin's projections of the states", "program": "our DFT code", "known_error": "In our tests on 61 crystals, our DFT code and VASP agreed within 0.05 eV on a centre and 1 point on a share nine times in ten, but another choice of orbitals often changes a share by 10 to 60% of itself, and typically moves a centre by 0.1 eV, or by 0.3 for an early metal's d and 0.7 for a metal's p."}, "notes": ["Our DFT code projects the states on free atoms' orbitals, made orthogonal by Löwdin's method, and our own script averages over energy, so counts and shares are approximate.", "A shell's centre is the mean energy of the middle 80% of its filled states, over all its element's atoms, and its marks are the means around their 10% and 90% points. Its count includes its share of the bonds, so a formally empty shell has one too.", "Energies are from the Fermi level, and states are counted down to −17 eV. A shell may have gaps between its marks, so its centre is a mean and needn't be a level. Weight in a distant band can pull a mark far out, and the centre too.", "Densities of states are of both spins, and are converged to about 5%, except beside narrow peaks and in dips. Those at the Fermi level are averaged over about 0.1 eV, so beside a steep edge they take in its tail.", "The rest of the states lies in shells that aren't named, such as most elements' outer s, or in no orbital, as between the atoms. Most metals' empty p shells aren't projected on, so their neighbours' counts and shares take in part of that weight.", "These states are calculated without spin–orbit coupling, which would split Sn 5p."], "caution": "The crystal's structure or ground state is in some doubt; see the notes after the results.", "structure": {"cell": {"a": 5.105, "b": 6.666, "c": 14.397}, "sites": [["Zr", "4g", 0, 0.2543, 0], ["Zr", "4i", 0, 0, 0.1754], ["Zr", "8l", 0, 0.2356, 0.364], ["Mo", "2b", 0, 0.5, 0.5], ["Sn", "4j", 0.5, 0, 0.3136]], "relaxed_in": "r²SCAN", "starting_structure": "a calculated one from the Alexandria database"}, "values": {"filled_shells": {"Zr 4d": {"electrons_per_atom": 3.1, "centre_eV": -1.47, "lower_mark_eV": -3.4, "upper_mark_eV": -0.3}, "Mo 4d": {"electrons_per_atom": 5.4, "centre_eV": -1.84, "lower_mark_eV": -2.8, "upper_mark_eV": -0.8}, "Sn 5s": {"electrons_per_atom": 1.3, "centre_eV": -8.05, "lower_mark_eV": -8.5, "upper_mark_eV": -6.0}, "Sn 5p": {"electrons_per_atom": 3.1, "centre_eV": -2.87, "lower_mark_eV": -4.2, "upper_mark_eV": -1.1}}, "states_at_the_fermi_level_per_eV_per_atom": 0.95, "mean_states_per_eV_per_atom_in_ranges_from_the_fermi_level": {"−1.5 to 0 eV": 1.08, "−0.3 to 0 eV": 1.06, "0 to 0.3 eV": 0.7, "0 to 1.5 eV": 0.77}, "shares_at_the_fermi_level_percent": {"Zr 4d": 82, "Sn 5p": 5, "Mo 4d": 4, "the rest": 8}, "states_at_the_fermi_level_per_eV_per_atom_of_its_element": {"Zr 4d": 1.07, "Mo 4d": 0.39, "Sn 5s": 0.024, "Sn 5p": 0.29}}, "ground_state": {"method": "r²SCAN", "program": "our DFT code", "energy_above_hull_meV_per_atom": 83, "magnetic_order": "ferromagnetic", "kind_of_order_is_decided_in_this_method": false}, "notes_on_the_results": {"notes": ["Within 1.5 eV of the Fermi level the density of states, per eV and atom and averaged over about 0.1 eV, is highest (1.28) at −0.55 eV. Within 1.5 eV of the Fermi level it is lowest (0.59) at +0.30 eV.", "The remaining notes are on the crystal's structure and ground state.", "The magnetic order is undecided, since the lowest states are too close to rank with confidence. DFT often gives a metal weak moments that the real one lacks, so this one's may not be real."]}, "run_times": {"this_property": ["Our DFT code, r²SCAN single point with density of states (11 atoms, 8×8×8 k-mesh, 14×14×14 k-mesh for the density of states, spin-polarised): 2.5 min on 16 vCPUs (AMD EPYC)."]}}